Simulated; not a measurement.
{"property": "hyperfine couplings of a paramagnetic defect, as ESR and ENDOR would see them", "host": "hafnon, HfSiO₄", "formula": "HfSiO4", "defect": "P on a site of Si", "symbol": "P_Si", "charge": 0, "spin_S": "1/2", "method": "Every coupling is calculated by DFT, and not measured, in the plane-wave PAW program VASP 6.6.1 (a patched build), with the tensors as in Szász, Hornos, Marsman and Gali (Phys. Rev. B 88, 075202). Each is under its method's name: the screened hybrid HSE06; DD-PBE0, an unscreened hybrid with a share of 1/ε∞ = 0.269 of exact exchange (with ε∞ from r²SCAN in our DFT code); the meta-GGA r²SCAN; or the GGA PBEsol. With less exact exchange a trapped carrier tends to spread further. The cell has 180 sites, on r²SCAN's lattice from our DFT code, with the Γ point alone, a cutoff of 400 eV and the PAW files Hf_sv, O, P_GW and Si_GW. The starting structure and the spin came from an earlier search over sites, shapes and spins, in r²SCAN and HSE06 in our DFT code. HSE06 relaxed it at that spin, aiming at forces under 0.05 eV/Å. Each method was then made self-consistent at that one structure and spin, from HSE06's orbitals. The contact term includes VASP's perturbative term for the core's polarisation at O, which VASP finds with a GGA's potential in every method. It leaves out the frozen core's polarisation at Hf, P and Si. No quadrupole coupling is given for Hf, as the field gradient there depends too much on the PAW file or on spin–orbit coupling. The calculation is scalar-relativistic, with no spin–orbit coupling, and so has no g shift and no orbital term. It has no vibrations either. Nuclear spins, moments and abundances are from EasySpin's table, after Stone (IAEA INDC(NDS)-0658 and 0650).", "lab_check": "For nuclei other than transition-metal guests' own, the method passed its check against 73 measured couplings of 45 centres: HSE06's median error in a coupling's size was 7%, with 65 within 30%. DD-PBE0's was 7%, r²SCAN's 10% and PBEsol's 19%. HSE06's median error in 16 measured quadrupole couplings' sizes was 8%, and 58 of 71 centres had the point group of their source's model. Signs weren't checked, and many of the measured values were read from abstracts or from others' tables. Another 8 measured centres have no finished calculation.", "known_error": "In tests in HSE06 on a few centres, the largest coupling of the atom with the most spin changed by up to 7% in a cell twice as large (5 centres, in SiC, AlN, Si₃N₄ and HfO₂), by up to 3% with a higher cutoff and finer grids (9 centres), and by under 1% when relaxed further (10). In the first two of those tests, weaker couplings changed by up to 11% and 6%. All of those were at the Γ point. For five more centres in smaller cells of InGaZnO₄, In₂O₃ and ZnO, three of them at a mean-value point, the higher cutoff and finer grids changed none by over 4%. In narrower gaps the spin reaches further, and the errors are larger: for Se⁺ in Si, in PBEsol, 512 sites on a mesh changed the nearest Si's coupling by about 20%, and a weaker one by over a factor of two. Each PAW file was tested on a few small radicals or free ions, against all-electron X2C in PySCF in the same functional, with the coupling's operator by our own code. Each isotope below has VASP's error in a for the worst test with s-like spin, and for the worst with pure p or d spin, whose a comes from polarisation alone, where there was such a test. Those errors are percentages of the all-electron HSE06 value, and a positive one lies on the side away from zero. With p or d spin, much of r²SCAN's and PBEsol's difference from HSE06 in a is this error in the core's treatment, so b and the atoms' spins compare the functionals more fairly. The field gradients weren't tested in that way. Quadrupole couplings of B, Zn, Ga, Ge and In may be somewhat off. Searching 61 defects again, with three times the random moves, found a lower state at 7 of their 183 stable charges (4%).", "definitions": "Couplings are for H = S·A·I, with the state's whole spin S, and include the sign of the isotope's magnetic moment. The isotropic part a is the contact term. The axial part b is half of the dipolar principal value of largest size, so an axial tensor has a + 2b along its axis and a − b across it. At g = 2, 28.0 MHz splits a line by 1 mT. Vzz is the electric field gradient's principal value of largest size, and η is |Vxx − Vyy|/|Vzz|. In the methods other than HSE06, b and Vzz are from the principal values whose axes lie nearest to HSE06's. An atom's spin is the net spin, in electrons, of all the space that is nearer to it than to any other atom, so a vacancy's is shared among its neighbours. The parts by angular momentum are those within its PAW sphere, which misses much of a diffuse orbital and can take in some of a neighbour's. Places are in Å from the defect's middle. They and the axes are in the Cartesian frame of the primitive cell below. A small v is a vacancy.", "notes": ["In the search this charge was never the lowest, at any Fermi level in the gap, so it would be seen only out of equilibrium, as after light or irradiation."], "structure_in_HSE06": {"in_words": "One P lies on a 4-fold site of Si, with 4 O at 1.60 to 1.68 Å.", "atoms_as_element_x_y_z_spin": ["P 0.00 0.00 0.00 0.48", "O -1.25 0.09 -1.00 0.03", "O -0.09 1.25 1.00 0.03", "O 1.07 0.46 -1.21 0.17", "O -0.45 -1.07 1.21 0.17"]}, "spin_on_all_atoms_by_element": {"HSE06": {"Hf": 0.04, "O": 0.47, "P": 0.48, "Si": 0.01}, "DD-PBE0": {"Hf": 0.04, "O": 0.47, "P": 0.48, "Si": 0.01}, "r²SCAN": {"Hf": 0.05, "O": 0.46, "P": 0.48, "Si": 0.01}, "PBEsol": {"Hf": 0.07, "O": 0.48, "P": 0.44, "Si": 0.01}}, "isotopes": {"³¹P": {"I": "1/2", "γ/2π_MHz/T": 17.251, "natural_abundance_percent": 100.0, "tests_on_radicals": {"with s-like spin": {"all_electron_a_in_HSE06_MHz": 1159, "VASP's_error_percent": {"HSE06": 2, "r²SCAN": -4, "PBEsol": 3}}, "with pure p spin": {"all_electron_a_in_HSE06_MHz": 131, "VASP's_error_percent": {"HSE06": 14, "r²SCAN": -21, "PBEsol": 31}}, "VASP's_error_in_b_in_HSE06_percent": -1}}, "¹⁷O": {"I": "5/2", "γ/2π_MHz/T": -5.774, "Q_barn": -0.0256, "natural_abundance_percent": 0.038, "tests_on_radicals": {"with s-like spin": {"all_electron_a_in_HSE06_MHz": -275, "VASP's_error_percent": {"HSE06": 3, "r²SCAN": 15, "PBEsol": 6}}, "with pure p spin": {"all_electron_a_in_HSE06_MHz": -58.8, "VASP's_error_percent": {"HSE06": 5, "r²SCAN": 69, "PBEsol": 19}}, "VASP's_error_in_b_in_HSE06_percent": 2}}, "¹⁷⁷Hf": {"I": "7/2", "γ/2π_MHz/T": 1.728, "Q_barn": 3.37, "natural_abundance_percent": 18.6, "tests_on_radicals": {"with pure d spin": "none", "with s-like spin": {"all_electron_a_in_HSE06_MHz": 511, "VASP's_error_percent": {"HSE06": 10, "r²SCAN": 10, "PBEsol": 12}}, "VASP's_error_in_b_in_HSE06_percent": -7}}, "²⁹Si": {"I": "1/2", "γ/2π_MHz/T": -8.465, "natural_abundance_percent": 4.6832, "tests_on_radicals": {"with s-like spin": {"all_electron_a_in_HSE06_MHz": -416, "VASP's_error_percent": {"HSE06": 1, "r²SCAN": -5, "PBEsol": 2}}, "with pure p spin": {"all_electron_a_in_HSE06_MHz": -145, "VASP's_error_percent": {"HSE06": 3, "r²SCAN": -15, "PBEsol": 8}}, "VASP's_error_in_b_in_HSE06_percent": -1}}}, "about_the_shells": "No symmetry was imposed on the runs. The approximate point group has those of the crystal's operations that keep the nearby atoms within 0.07 Å (0.2 Å in a flexible network, if its bonds match), and the main spins and their couplings within 15%, in HSE06 or on a mesh if one was run. Spins and tensors are averaged over it, since the supercell and its k-point often have less symmetry than the defect. Where they split like nuclei by more than that, the group found is too low. A shell is the nuclei of one element that lie about as far from the defect's middle and whose principal values match within about 5% of the largest, by symmetry or by chance. Its values are their mean, and its place, neighbours and axis are those of one of them. Only the defect's own atoms, those with the most spin and the most strongly coupled are given, and none that lies nearly as close to the defect's image in the next cell. The values are for one frozen structure, whose spin can be gathered on fewer atoms than ESR finds. A real centre that hops or tunnels between like distortions shows their average, and one on another of the host's sites may differ.", "approximate_point_group": "C2", "shells": [{"nucleus": "³¹P", "count": 1, "role": "the defect's own and the one with the most spin in HSE06", "place_Å": "0.00 0.00 0.00", "neighbours": "4 O at 1.60 to 1.68 Å", "spin_on_each_atom": {"HSE06": 0.479, "DD-PBE0": 0.481, "r²SCAN": 0.478, "PBEsol": 0.441}, "spin_in_its_sphere_in_HSE06": {"s": 0.131, "p": 0.163, "d": 0.045}, "isotropic_a_MHz": {"HSE06": 2959, "DD-PBE0": 2970, "r²SCAN": 2937, "PBEsol": 2757}, "axial_b_MHz": {"HSE06": 130, "DD-PBE0": 131, "r²SCAN": 127, "PBEsol": 111}, "principal_values_in_HSE06_MHz": [3218, 2850, 2808], "axis_of_b_in_HSE06": "0.71 -0.71 0.00"}, {"nucleus": "¹⁷O", "count": 2, "place_Å": "1.07 0.46 -1.21", "from_the_nearest_atom_with_the_most_spin_Å": 1.68, "neighbours": "1 P at 1.68 Å and 2 Hf at 2.12 to 2.17 Å", "spin_on_each_atom": {"HSE06": 0.172, "DD-PBE0": 0.173, "r²SCAN": 0.168, "PBEsol": 0.162}, "spin_in_its_sphere_in_HSE06": {"s": 0.017, "p": 0.124}, "isotropic_a_MHz": {"HSE06": -149, "DD-PBE0": -150, "r²SCAN": -154, "PBEsol": -136}, "core's_part_of_a_in_HSE06_MHz": 20.5, "axial_b_MHz": {"HSE06": -27.5, "DD-PBE0": -27.7, "r²SCAN": -27.2, "PBEsol": -24.7}, "principal_values_in_HSE06_MHz": [-204, -123, -121], "axis_of_b_in_HSE06": "-0.24 -0.65 0.72", "quadrupole_coupling_eQVzz/h_MHz": {"HSE06": -4.19, "DD-PBE0": -4.2, "r²SCAN": -4.05, "PBEsol": -3.95}, "η_in_HSE06": 0.59}, {"nucleus": "¹⁷O", "count": 2, "place_Å": "-0.09 1.25 1.00", "from_the_nearest_atom_with_the_most_spin_Å": 1.6, "neighbours": "1 P at 1.60 Å and 2 Hf at 2.22 to 2.30 Å", "spin_on_each_atom": {"HSE06": 0.025, "DD-PBE0": 0.025, "r²SCAN": 0.023, "PBEsol": 0.028}, "spin_in_its_sphere_in_HSE06": {"s": 0.002, "p": 0.015}, "isotropic_a_MHz": {"HSE06": -18.7, "DD-PBE0": -18.6, "r²SCAN": -20.3, "PBEsol": -19.8}, "core's_part_of_a_in_HSE06_MHz": 2.56, "axial_b_MHz": {"HSE06": -4.18, "DD-PBE0": -4.19, "r²SCAN": -3.96, "PBEsol": -4.09}, "principal_values_in_HSE06_MHz": [-27.0, -14.7, -14.3], "axis_of_b_in_HSE06": "0.68 -0.58 -0.43", "quadrupole_coupling_eQVzz/h_MHz": {"HSE06": -5.95, "DD-PBE0": -5.97, "r²SCAN": -5.79, "PBEsol": -5.51}, "η_in_HSE06": 0.41}, {"nucleus": "¹⁷O", "count": 2, "place_Å": "1.05 -3.11 -0.39", "from_the_nearest_atom_with_the_most_spin_Å": 3.31, "neighbours": "1 Si at 1.63 Å and 2 Hf at 2.12 to 2.26 Å", "spin_on_each_atom": {"HSE06": 0.015, "DD-PBE0": 0.015, "r²SCAN": 0.015, "PBEsol": 0.015}, "spin_in_its_sphere_in_HSE06": {"s": 0.001, "p": 0.003}, "isotropic_a_MHz": {"HSE06": -6.71, "DD-PBE0": -6.7, "r²SCAN": -7.33, "PBEsol": -7.67}, "core's_part_of_a_in_HSE06_MHz": 0.43, "axial_b_MHz": {"HSE06": -0.97, "DD-PBE0": -1.0, "r²SCAN": -1.07, "PBEsol": -0.79}, "principal_values_in_HSE06_MHz": [-8.65, -5.8, -5.68], "axis_of_b_in_HSE06": "-0.17 0.98 -0.02", "quadrupole_coupling_eQVzz/h_MHz": {"HSE06": -2.7, "DD-PBE0": -2.71, "r²SCAN": -2.52, "PBEsol": -2.42}, "η_in_HSE06": 0.89}, {"nucleus": "¹⁷⁷Hf", "count": 2, "place_Å": "3.15 0.17 -1.51", "from_the_nearest_atom_with_the_most_spin_Å": 3.5, "neighbours": "8 O at 2.11 to 2.27 Å", "spin_on_each_atom": {"HSE06": 0.007, "DD-PBE0": 0.006, "r²SCAN": 0.009, "PBEsol": 0.013}, "spin_in_its_sphere_in_HSE06": {"d": 0.007}, "isotropic_a_MHz": {"HSE06": -6.56, "DD-PBE0": -6.54, "r²SCAN": -8.14, "PBEsol": -5.72}, "axial_b_MHz": {"HSE06": 0.31, "DD-PBE0": 0.31, "r²SCAN": 0.32, "PBEsol": 0.44}, "principal_values_in_HSE06_MHz": [-6.88, -6.87, -5.93], "axis_of_b_in_HSE06": "-0.42 0.86 -0.28"}, {"nucleus": "¹⁷⁷Hf", "count": 2, "place_Å": "-3.42 0.14 -1.46", "from_the_nearest_atom_with_the_most_spin_Å": 3.72, "neighbours": "8 O at 2.11 to 2.28 Å", "spin_on_each_atom": {"HSE06": 0.004, "DD-PBE0": 0.004, "r²SCAN": 0.006, "PBEsol": 0.008}, "spin_in_its_sphere_in_HSE06": {"d": 0.004}, "isotropic_a_MHz": {"HSE06": 5.17, "DD-PBE0": 5.1, "r²SCAN": 4.53, "PBEsol": 6.65}, "axial_b_MHz": {"HSE06": 0.33, "DD-PBE0": 0.32, "r²SCAN": 0.3, "PBEsol": 0.47}, "principal_values_in_HSE06_MHz": [5.82, 4.91, 4.77], "axis_of_b_in_HSE06": "0.94 0.32 0.07"}, {"nucleus": "¹⁷⁷Hf", "count": 2, "place_Å": "-0.12 0.18 -3.00", "from_the_nearest_atom_with_the_most_spin_Å": 3.01, "neighbours": "8 O at 2.11 to 2.30 Å", "spin_on_each_atom": {"HSE06": 0.006, "DD-PBE0": 0.006, "r²SCAN": 0.007, "PBEsol": 0.009}, "spin_in_its_sphere_in_HSE06": {"d": 0.006}, "isotropic_a_MHz": {"HSE06": -3.48, "DD-PBE0": -3.48, "r²SCAN": -4.21, "PBEsol": -2.38}, "axial_b_MHz": {"HSE06": 0.45, "DD-PBE0": 0.45, "r²SCAN": 0.43, "PBEsol": 0.58}, "principal_values_in_HSE06_MHz": [-4.01, -3.85, -2.57], "axis_of_b_in_HSE06": "0.68 0.56 0.47"}, {"nucleus": "²⁹Si", "count": 2, "place_Å": "-0.14 -3.16 4.50", "from_the_nearest_atom_with_the_most_spin_Å": 5.5, "neighbours": "4 O at 1.62 to 1.63 Å", "spin_on_each_atom": {"HSE06": 0.001, "DD-PBE0": 0.001, "r²SCAN": 0.001, "PBEsol": 0.001}, "isotropic_a_MHz": {"HSE06": -1.55, "DD-PBE0": -1.5, "r²SCAN": -1.69, "PBEsol": -2.04}, "axial_b_MHz": {"HSE06": -0.2, "DD-PBE0": -0.2, "r²SCAN": -0.21, "PBEsol": -0.22}, "principal_values_in_HSE06_MHz": [-1.95, -1.39, -1.31], "axis_of_b_in_HSE06": "0.25 0.77 -0.60"}], "agreement_between_methods": {"about": "Each is against HSE06. The overlap is 1 − Σ|s − s′|/Σ(|s| + |s′|) over all atoms, and is 1 where their spins are the same. The counts and the mean are over the shells above that have a principal value of 5 MHz or more in HSE06, and the mean is of the changes' sizes, in the principal value whose axis lies nearest to that of HSE06's largest. DD-PBE0 has nearly HSE06's share of exact exchange in this host, so their agreement is little test.", "DD-PBE0": {"overlap_of_the_atoms'_spins": 1.0, "shells_with_the_same_sign_of_a": "6 of 6", "same_strongest_shell": true, "mean_change_in_the_largest_principal_value_percent": 1}, "r²SCAN": {"overlap_of_the_atoms'_spins": 0.98, "shells_with_the_same_sign_of_a": "6 of 6", "same_strongest_shell": true, "mean_change_in_the_largest_principal_value_percent": 9}, "PBEsol": {"overlap_of_the_atoms'_spins": 0.94, "shells_with_the_same_sign_of_a": "6 of 6", "same_strongest_shell": true, "mean_change_in_the_largest_principal_value_percent": 11}}, "host_crystal": {"space_group": "I4_1/amd", "primitive_cell_Å": ["3.2906 3.2906 2.9854", "-3.2906 -3.2906 2.9854", "3.2906 -3.2906 -2.9854"], "supercell_matrix": [[3, 1, 1], [-1, 0, 2], [-2, -3, -2]], "nearest_image_Å": 13.7}, "run_times": ["a rough start in PBEsol or PBEsol+U, an HSE06 relaxation, and the couplings in HSE06 and then in the three other methods, in VASP (180 atoms): 9,892 s on 16 vCPUs (AMD EPYC)."]}